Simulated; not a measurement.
{"material": "Cmcm TiSi₂(010) on Fm-3m YH₂(110)", "family": "joints between two conductors", "design": {"substrate": "YH2", "film": "TiSi2 Cmcm", "fit": 1}, "method": "One abrupt interface between two stoichiometric slabs in vacuum, at 0 K, with the film strained to the substrate. Indices are on the axes of each space group's standard setting. Each crystal was relaxed beforehand in r²SCAN+rVV10 in VASP. The learned potential PET-MAD ranked its faces and endings, and with D3 chose the arrangement, and but for magnetic metals and some other magnets set the film's thinning and inner displacements and each slab's far face, which DFT holds as they are. r²SCAN+rVV10 in our DFT code (PAW, 480 eV, dipole correction) relaxed up to 6 Å on each side of the interface, and the same atoms of each slab alone, for up to three pairs of endings. The values are those of the pair with the highest work of separation less the cost of its two cuts, which is the potential's less what the bare slabs gain in DFT.", "check_against_measurements": {"summary": "The works were compared with published values for 30 pairs. The 6 pairs of solid elements, whose values rest on estimated surface energies, were 0.27 J/m² off (root mean square), but the 24 of a metal on a carbide, nitride or boride, mostly measured as liquid drops and then raised by 28% (the median by which the solid metals' calculated surface energies exceed their liquids' measured surface tensions), were 1.3 J/m² too high on average, and their differences hardly beat predicting none (1.15 against 1.26 J/m²). The work functions of 41 faces, nearly all of elements, were 0.31 eV off, and 0.11 eV too low on average. Works between other compounds, and the distance, are unchecked. About a fifth of the library was added after this comparison: most of its magnets, ordered alloys and semimetals, every crystal of over 24 atoms, and those with Pr, Nd or a noble gas.", "properties": {"work of separation": {"bar": "missed, with an error in a change of 1.18 J/m², against a bar of 0.45 and 1.44 for predicting no change", "least_change_taken_as_resolved": "1.45 J/m²"}, "contact potential": {"bar": "missed, with an error in a change of 0.41 eV, against a bar of 0.30 and 0.82 for predicting no change", "least_change_taken_as_resolved": "0.45 eV"}}}, "warnings": ["Nothing tests how far the two crystals would react in time, or whether this interface could be grown. Other faces, endings or oxygen contents can give very different values."], "substrate": {"formula": "YH2", "space_group": "Fm-3m", "lattice_lengths_A": [5.192, 5.192, 5.192], "face": "(110)", "cells_in_the_ending": 1, "outer_planes_before_relaxing": "YH₂, YH₂ at 1.8 Å", "on_the_relaxed_bare_face": "each element's outermost atom lies at a depth of 0.0 Å for H and 0.3 Å for Y", "bare_work_function_eV": 1.75}, "film": {"formula": "TiSi2", "space_group": "Cmcm", "lattice_lengths_A": [3.522, 13.501, 3.563], "face": "(010)", "cells_in_the_ending": 1, "outer_planes_before_relaxing": "Ti, Si at 0.6 Å, Si at 2.2 Å, Ti at 2.8 Å", "on_the_relaxed_bare_face": "each element's outermost atom lies at a depth of 0.0 Å for Ti and 0.2 Å for Si", "note": "The lattice lengths are the unstrained crystal's, and the bare levels the strained film's.", "bare_work_function_eV": 3.61}, "fit": "3 cells of TiSi₂(010) on 2 of YH₂(110), with [001] along [1-10], in 38.1 Å² and 78 atoms; the film is strained by +3.0% and −1.7% in the plane and +0.0% along its normal", "values": {"work_of_separation_J_per_m2": 2.49, "shortest_distance_across_A": 1.98, "contact_potential_eV": 1.86}, "standard_errors": {}, "definitions": {"work_of_separation_J_per_m2": "The energy to part the interface into two relaxed slabs, with the film still strained.", "shortest_distance_across_A": "The shortest distance between an atom of the substrate and one of the film.", "contact_potential_eV": "The film's work function less the substrate's, on the bare faces that join."}, "search": ["the learned potential PET-MAD, with D3's dispersion, relaxed 30 placings of 3 pairs of endings, and has a work of separation of 2.83 J/m² for this one", "YH₂ ends, before relaxing and in one cell of its face, in YH₂, YH₂ at 1.8 Å", "TiSi₂ ends, before relaxing and in one cell of its face, in Ti, Si at 0.6 Å, Si at 2.2 Å, Ti at 2.8 Å"], "other_endings": ["in the same DFT with TiSi₂ ending in Si₂, Ti at 2.0 Å, Si at 2.6 Å, which ranks 0.30 J/m² behind: contact potential +3.52 eV and work of separation 2.19 J/m², with a bare work function of 5.27 eV for TiSi₂ and Si–Y nearest across (its joined cell's furthest atom, of Y, moved 0.37 Å)", "in the same DFT with TiSi₂ ending in Si, Ti at 0.6 Å, Si₂ at 2.6 Å, which ranks 0.60 J/m² behind: contact potential +2.47 eV and work of separation 1.73 J/m², with a bare work function of 4.23 eV for TiSi₂ and Ti–H nearest across (its joined cell's furthest atom, of Y, moved 0.71 Å)"], "bonding": "shortest distance across 1.98 Å (Ti–H, the film's atom first); contacts within 1.17 times their covalent radii and 0.7 Å of both atoms' shortest: Ti–H 10.5 per nm² at 1.98–2.04 Å, Si–Y 5.2 per nm² at 2.80 Å", "structure": {"cell_A": [[3.671, 0.0, 0.0], [0.0, 10.383, 0.0], [0.0, 0.0, 38.4]], "symbols": "Y H H Y H H Y H H Y H H Y H H Y H H Y H H Y H H Y H H Y H H Y H H Y H H Y H H Y H H Si Si Ti Si Si Ti Si Si Ti Si Si Ti Si Si Ti Si Si Ti Si Si Ti Si Si Ti Si Si Ti Si Si Ti Si Si Ti Si Si Ti", "substrate_atoms": 42, "positions_from_the_learned_potential_A": [[0.01, 10.38, 7.23], [1.84, 1.23, 6.92], [1.85, 3.96, 6.92], [1.84, 2.6, 8.83], [0.0, 3.88, 8.89], [0.0, 1.32, 8.89], [0.0, 10.38, 10.73], [1.84, 1.32, 10.72], [1.84, 3.88, 10.72], [1.84, 2.6, 12.55], [0.0, 3.89, 12.55], [0.0, 1.3, 12.55], [3.67, 10.35, 14.38], [1.83, 1.27, 14.34], [1.83, 3.92, 14.34], [1.83, 2.6, 16.14], [3.67, 3.83, 16.11], [3.67, 1.37, 16.11], [3.67, 0.19, 17.94], [1.83, 1.5, 18.09], [1.83, 3.69, 18.09], [0.01, 5.19, 7.23], [1.84, 6.42, 6.92], [1.85, 9.15, 6.92], [1.84, 7.79, 8.83], [0.0, 9.07, 8.89], [0.0, 6.51, 8.89], [0.0, 5.19, 10.73], [1.84, 6.51, 10.72], [1.84, 9.07, 10.72], [1.84, 7.79, 12.55], [0.0, 9.09, 12.55], [0.0, 6.49, 12.55], [3.67, 5.23, 14.38], [1.83, 6.54, 14.46], [1.83, 9.04, 14.46], [1.83, 7.79, 16.39], [3.67, 9.07, 16.3], [3.67, 6.51, 16.3], [3.67, 5.0, 17.94], [1.83, 6.24, 18.27], [1.83, 9.33, 18.27], [3.67, 9.52, 31.48], [1.83, 0.87, 31.45], [3.67, 0.87, 29.45], [1.83, 9.52, 28.92], [3.67, 2.6, 27.35], [1.84, 0.87, 26.73], [3.67, 0.88, 24.79], [1.83, 9.53, 24.73], [3.67, 9.54, 22.8], [1.83, 0.9, 22.16], [3.67, 0.91, 20.63], [1.83, 2.6, 19.78], [3.67, 2.6, 31.48], [1.83, 4.33, 31.45], [3.67, 4.33, 29.45], [1.83, 2.6, 28.92], [3.67, 6.06, 27.35], [1.84, 4.33, 26.73], [3.67, 4.33, 24.79], [1.83, 2.6, 24.74], [0.0, 2.6, 22.78], [1.84, 4.3, 22.16], [3.67, 4.29, 20.63], [1.83, 6.1, 20.24], [3.67, 6.06, 31.48], [1.83, 7.79, 31.45], [3.67, 7.79, 29.45], [1.83, 6.06, 28.92], [3.67, 9.52, 27.35], [1.84, 7.79, 26.73], [3.67, 7.8, 24.78], [1.83, 6.06, 24.73], [0.0, 6.04, 22.8], [1.84, 7.79, 22.19], [3.67, 7.79, 20.48], [1.83, 9.48, 20.24]], "relaxed_positions_A": [[0.01, 10.38, 7.23], [1.84, 1.23, 6.92], [1.85, 3.96, 6.92], [1.84, 2.6, 8.83], [0.0, 3.88, 8.89], [0.0, 1.32, 8.89], [0.0, 10.38, 10.73], [1.84, 1.32, 10.72], [1.84, 3.88, 10.72], [1.84, 2.6, 12.55], [0.0, 3.89, 12.55], [0.0, 1.3, 12.55], [3.67, 10.35, 14.4], [1.83, 1.27, 14.34], [1.83, 3.92, 14.33], [1.83, 2.6, 16.11], [3.67, 3.82, 16.1], [3.67, 1.38, 16.1], [3.67, 0.21, 17.93], [1.83, 1.51, 18.08], [1.83, 3.69, 18.08], [0.01, 5.19, 7.23], [1.84, 6.42, 6.92], [1.85, 9.15, 6.92], [1.84, 7.79, 8.83], [0.0, 9.07, 8.89], [0.0, 6.51, 8.89], [0.0, 5.19, 10.73], [1.84, 6.51, 10.72], [1.84, 9.07, 10.72], [1.84, 7.79, 12.55], [0.0, 9.09, 12.55], [0.0, 6.49, 12.55], [3.67, 5.23, 14.4], [1.83, 6.54, 14.44], [1.83, 9.04, 14.44], [1.83, 7.79, 16.3], [3.67, 9.06, 16.31], [3.67, 6.51, 16.31], [3.67, 4.99, 17.93], [1.83, 6.24, 18.27], [1.83, 9.34, 18.27], [3.67, 9.52, 31.55], [1.83, 0.87, 31.51], [3.67, 0.87, 29.51], [1.83, 9.52, 28.99], [3.67, 2.6, 27.42], [1.83, 0.87, 26.79], [3.67, 0.87, 24.85], [1.83, 9.52, 24.78], [3.67, 9.53, 22.84], [1.83, 0.89, 22.2], [3.67, 0.91, 20.64], [1.83, 2.6, 19.8], [3.67, 2.6, 31.55], [1.83, 4.33, 31.51], [3.67, 4.33, 29.51], [1.83, 2.6, 28.99], [3.67, 6.06, 27.42], [1.83, 4.33, 26.79], [3.67, 4.33, 24.85], [1.83, 2.6, 24.8], [-0.0, 2.6, 22.81], [1.83, 4.31, 22.2], [3.67, 4.29, 20.64], [1.83, 6.07, 20.25], [3.67, 6.06, 31.55], [1.83, 7.79, 31.51], [3.67, 7.79, 29.51], [1.83, 6.06, 28.99], [3.67, 9.52, 27.42], [1.83, 7.79, 26.79], [3.67, 7.79, 24.86], [1.83, 6.06, 24.78], [-0.0, 6.05, 22.84], [1.83, 7.79, 22.18], [3.67, 7.79, 20.47], [1.83, 9.51, 20.25]], "largest_force_eV_per_A": 0.02}, "run_times": ["structure search with the learned potential PET-MAD and D3 (78 atoms): 116 s on 16 vCPUs (AMD EPYC).", "r²SCAN+rVV10 relaxation of a slab in our DFT code, 7 runs (36 to 78 atoms): 29 to 287 s each on 16 vCPUs (Intel Xeon).", "r²SCAN+rVV10 single point of a slab in our DFT code, 7 runs (36 to 78 atoms): 36 to 176 s each on 16 vCPUs (Intel Xeon)."]}